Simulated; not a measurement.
{"formula": "TaNb14Al", "space_group": "P4/mmm", "property": "optical response and colour of a metal", "method": {"name": "r²SCAN", "program": "dft", "known_error": "In our tests on 21 metals, its reflectance near 633 nm missed the measured one by 4 percentage points in the median, but by 19 to 28 in copper, TiN and AuAl₂, and in an earlier test by 38 in VN."}, "notes": ["The spectrum is that of independent particles, without local fields or spin–orbit coupling. The free electrons' damping isn't calculated, but taken as 0.1 eV. The transitions between bands are smeared by 0.1 eV, and their lifetimes, which would smooth peaks and dips, are left out.", "A reflectance is a flat surface's at normal incidence, and the colour is that of its mirror reflection in daylight. They and ε are means over polarisations. The film is free-standing and has that mean ε, and the sunlight is AM1.5G. The sphere is far smaller than the wavelength, and a value for a range is a mean over photon energy.", "The lowest plasmon is taken as the first energy at which ε₁ rises through zero with an ε₂ under 2, or under 5 if that zero is sharp. The strongest peak of energy loss can lie far higher. Over 8 eV ε₁ often grazes zero, so the plasmon can be many eV wide, and another zero could have counted. Its energy hasn't been tested against measurement."], "structure": {"cell": {"a": 6.593, "c": 6.598}, "sites": [["Ta", "1a", 0, 0, 0], ["Nb", "1b", 0, 0, 0.5], ["Nb", "1d", 0.5, 0.5, 0.5], ["Nb", "2e", 0, 0.5, 0.5], ["Nb", "2f", 0, 0.5, 0], ["Nb", "8r", 0.2479, 0.2479, 0.2528], ["Al", "1c", 0.5, 0.5, 0]], "relaxed_in": "r²SCAN", "starting_structure": "a calculated one from the Alexandria database"}, "values": {"unscreened_plasma_energy_of_free_electrons_eV": 5.7, "polarisation_of_plasmon_and_onset": "none, as they are those of the mean ε", "lowest_plasmon_eV": 20.98, "interband_onset_eV": null, "reflectance_percent": {"450 nm": 53, "550 nm": 56, "633 nm": 66, "650 nm": 68}, "permittivity_at_633_nm": {"ε1": -11, "ε2": 19}, "interband_ε2": {"0.5 eV": 97, "0.75 eV": 75, "1 eV": 52, "1.25 eV": 40, "1.5 eV": 30, "2 eV": 18, "3 eV": 18, "5 eV": 18}, "plasmonic_quality_−ε1/ε2_at_633_nm": 0.59, "colour_CIELAB": {"L*": 81, "a*": 6, "b*": 5, "C*": 7}, "sunlight_absorbed_by_an_opaque_piece_percent": 31, "daylight_through_a_10_nm_film_percent": 25, "width_of_hyperbolic_range_eV": 0.0, "absorption_of_a_small_sphere_in_water_um2_per_um3": {"400 to 700 nm": 14, "700 to 1350 nm": 3.1}, "mean_interband_ε2_from_800_to_2500_nm": 55}, "ground_state": {"method": "r²SCAN", "program": "dft", "energy_above_hull_meV_per_atom": 25, "magnetic_order": "none"}, "notes_on_the_results": {"notes": ["The free electrons' plasma energy is 5.70 eV (5.7 across c and 5.8 along c). The mean ε₁ first rises through zero at 4.13 eV, but with an ε₂ of 16 that is too damped to count as a plasmon. The lowest zero that is sharp, or has little loss, is the plasmon at 20.98 eV.", "Up to 8 eV, the mean ε₂ of the transitions between bands has a local peak of 19 at 4.7 eV. It is already over 1 at 0.3 eV, the lowest energy that is looked at, so no onset is given. A clear window, in which it stays under 1 just above the plasmon, is looked for only where the plasmon lies under 5 eV.", "The absorption of a small sphere of it in water has no strong, clear peak between 0.5 and 5 eV, but rises to 30 μm² per μm³ by 5 eV. The sphere's plasmon needs ε₁ near −3.5 and a small ε₂.", "From 3.98 eV to 4.41 eV, ε₁ is negative for one polarisation and positive for another. But to count as hyperbolic it has to be larger in size than ε₂ in both, and no such range is 0.05 eV wide. Within that stretch it comes nearest at 4.37 eV, where ε is −0.52 + 17i across c and 0.59 + 18i along c."]}, "run_times": {"this_property": ["r²SCAN single point with independent-particle optics (16 atoms, 200 k-points, 100-point k-mesh for the optics, 264 bands, k·p interpolation between the k-points): 2.5 min on 4 vCPUs (Intel Xeon)."]}}